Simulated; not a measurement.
{"formula": "RbKV2Cl8", "space_group": "R-3", "property": "refractive index and optical absorption", "method": {"name": "r²SCAN+U+rVV10 by independent particles, moved to HSE06's gap, without excitons, local fields, phonons or spin–orbit coupling", "program": "dft", "known_error": "We have no test on magnets, and in our tests on 54 other crystals with direct gaps over 1.2 eV, it missed the refractive index measured below the gap by 3% on average."}, "notes": ["In a magnet one shift for all transitions is crude, and those within an ion's own shell, which colour many such crystals, are missing.", "The onsets share the error of HSE06's gap. In our tests on 44 magnetic insulators of 3d metals, HSE06 missed the measured gap, mostly an edge of absorption, by 0.7 eV on average, and was usually too wide.", "Coordinates of k are in the reciprocal axes of the conventional cell.", "The remaining notes are on the crystal's structure and ground state.", "In our tests on five chlorides and bromides, the gap in r²SCAN with a U was up to 1.5 eV too narrow.", "r²SCAN+U+rVV10 can choose the wrong magnetic order, or give one to a crystal that really has none."], "caution": "The crystal's structure or ground state is in some doubt; see the notes after the results.", "structure": {"cell": {"a": 6.723, "c": 27.125}, "sites": [["Rb", "3a", 0, 0, 0], ["K", "3b", 0, 0, 0.5], ["V", "6c", 0, 0, 0.2566], ["Cl", "6c", 0, 0, 0.3387], ["Cl", "18f", -0.0075, 0.3851, 0.4362]], "relaxed_in": "r²SCAN+U+rVV10 (U = 1 eV on V)", "starting_structure": "a calculated one from the Alexandria database"}, "values": {"refractive_index_at_long_wavelengths": 1.69, "electronic_permittivity": 2.84, "refractive_index_at_589_nm": 1.72, "birefringence_at_long_wavelengths": 0.003, "birefringence_at_589_nm": 0.004, "abbe_number": 25, "onset_of_direct_absorption_at_1_per_μm_eV": 3.6, "onset_above_band_gap_eV": 0.03, "onset_of_direct_absorption_at_10_per_μm_eV": 3.74, "direct_absorption_at_589_nm_per_μm": 0, "efficiency_of_an_ideal_solar_cell_0.5_μm_thick_by_direct_absorption_percent": 0.9}, "ground_state": {"method": "r²SCAN+U+rVV10", "program": "dft", "energy_above_hull_meV_per_atom": 90, "magnetic_order": "ferromagnetic", "kind_of_order_is_decided_in_this_method": false}, "notes_on_the_results": {"notes": ["Every transition is moved up by 1.29 eV, which makes the least direct gap 3.59 eV, as in HSE06. That is also its band gap, to within 0.02 eV.", "The transition across r²SCAN+U+rVV10's least direct gap, at a point near k = (0.46, −0.42, 1.27), is forbidden or nearly so: its Kane energy 2|p|²/m is under 0.01 eV. The first transition at that point whose mean Kane energy is 1 eV or more lies 2.96 eV higher.", "Up to 11 eV, the mean ε₂, smoothed by 0.1 eV, has 6 peaks, of which the lowest in energy and the most prominent are 1.0 at 3.8 eV, 1.9 at 5.7 eV, 3.3 at 7.2 eV and 3.2 at 7.8 eV.", "The remaining notes are on the crystal's structure and ground state.", "The magnetic order is undecided, since the lowest states are too close to rank with confidence.", "The gap depends on the order: in r²SCAN+U+rVV10 and on the same k-points, another state, with opposed spins and no net moment, has a gap that is 0.12 eV wider."]}, "run_times": {"this_property": ["HSE06 single point with band energies (12 atoms, 25 k-points, bands at 5 k-points, spin-polarised): 33 s on 16 vCPUs (Intel Xeon).", "r²SCAN+U+rVV10 single point with independent-particle optics (12 atoms, 196 k-points, 125 bands, k·p interpolation between the k-points, spin-polarised): 46 s on 16 vCPUs (Intel Xeon).", "r²SCAN+U+rVV10 single point with independent-particle optics (12 atoms, 196 k-points, 1 k-point for the optics, 33 empty bands, spin-polarised): 55 s on 16 vCPUs (Intel Xeon).", "Together these used 36 vCPU-minutes."]}}